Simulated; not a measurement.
{"formula": "Ca3Zn2Sn7", "space_group": "P2/m", "property": "Mössbauer parameters", "of": {"nucleus": "119Sn"}, "method": {"name": "r²SCAN", "program": "dft", "known_error": "In our tests its isomer shifts missed 27 measured ones by 0.12 mm/s on average, and its splittings were typically a quarter off, and too large for tin(II)."}, "notes": ["The parameters are for atoms at rest. Velocities are for the γ ray of 23.87 keV. The splitting has the sign of eQVzz, for the excited level's tabulated quadrupole moment Q of −132 mb (Stone, IAEA, INDC(NDS)-0833, 2021). A site's number counts its element's sites in the structure's order.", "The isomer shift is against CaSnO₃ or SnO₂, from the density at the nucleus by a straight line that is fitted to the measured shifts of 27 sites. How well it ranks similar crystals hasn't been tested.", "Spin–orbit coupling is left out, which can move the gradients at and beside Sn. In our tests it moved some heavy elements' by next to nothing, and Bi's in Bi₂Se₃ by over half.", "The remaining notes are on the crystal's structure and ground state.", "r²SCAN puts grey tin, the reference for Sn, about 0.1 eV per atom too far below white tin, the metal (against the real difference in Mehl et al., arXiv:2010.07168). So a metal's formation energy can be about 0.1 eV too high for each Sn atom, as our fit to measured intermetallics also finds, with a wide scatter. That changes its energy above the hull only where elemental Sn is a competing phase."], "values": {"sites": {"Sn1": {"isomer_shift_mm_per_s": 2.86, "quadrupole_splitting_mm_per_s": -1.37, "Vzz_1e21_V_per_m2": 16.5, "asymmetry": 0.18, "Vzz_axis": "at 90° to its shortest bond (to Ca)"}, "Sn2": {"isomer_shift_mm_per_s": 1.98, "quadrupole_splitting_mm_per_s": -1.21, "Vzz_1e21_V_per_m2": 14.4, "asymmetry": 0.28, "Vzz_axis": "along a"}, "Sn3": {"isomer_shift_mm_per_s": 2.44, "quadrupole_splitting_mm_per_s": 1.12, "Vzz_1e21_V_per_m2": -12.8, "asymmetry": 0.54, "Vzz_axis": "at 59° to its shortest bond (to Zn)"}, "Sn4": {"isomer_shift_mm_per_s": 2.39, "quadrupole_splitting_mm_per_s": -1.31, "Vzz_1e21_V_per_m2": 14.7, "asymmetry": 0.68, "Vzz_axis": "along a"}}, "mean_isomer_shift_mm_per_s": 2.36}, "structure": {"cell": {"a": 4.838, "b": 4.576, "c": 14.489, "beta": 99.35}, "sites": [["Ca", "1a", 0, 0, 0], ["Ca", "2n", 0.3165, 0.5, 0.6317], ["Zn", "2m", 0.1289, 0, 0.2699], ["Sn", "1e", 0.5, 0.5, 0], ["Sn", "2m", 0.2253, 0, 0.4496], ["Sn", "2m", 0.4152, 0, 0.826], ["Sn", "2n", 0.0865, 0.5, 0.1673]], "relaxed_in": "r²SCAN", "starting_structure": "a calculated one from the Alexandria database"}, "ground_state": {"method": "r²SCAN", "program": "dft", "energy_above_hull_meV_per_atom": 121, "magnetic_order": "none"}, "notes_on_the_results": {"notes": ["By Löwdin's projections, Sn1's valence shell holds 1.66 s and 2.43 p electrons, of which the p orbital along the axis of Vzz holds 0.65 electrons, and the two across it 0.89 each on average; Sn2's valence shell holds 1.45 s and 3.20 p electrons, of which the p orbital along the axis of Vzz holds 0.86 electrons, and the two across it 1.17 each on average; Sn4's valence shell holds 1.61 s and 2.94 p electrons, of which the p orbital along the axis of Vzz holds 0.81 electrons, and the two across it 1.07 each on average. These counts move charge from anions to cations, so they compare only between sites with like neighbours, and to about 0.03 electron. In our tests such counts followed large changes of a gradient, but not always those of about 10%. In a few test crystals an s electron was worth about +3.6 mm/s of shift, and a p electron −0.4."]}, "run_times": {"this_property": ["r²SCAN single point with electric field gradients, 2 runs (12 atoms): 8 s (330 k-points) and 30 s (624 k-points) on 16 vCPUs.", "r²SCAN single point (12 atoms, 330 k-points): 44 s on 16 vCPUs (Intel Xeon).", "Together these used 22 vCPU-minutes."]}}